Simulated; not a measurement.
{"formula": "Ag3OsF8", "space_group": "P2", "property": "relaxed structure and formation energy", "method": {"name": "r²SCAN+rVV10", "program": "dft", "known_error": "On layered crystals in our tests, it missed measured formation enthalpies by 0.08 eV per atom and volumes by 1.9% on average; but in 131 F-rich crystals, r²SCAN+rVV10, mostly without a U, made every volume smaller than the measured one, by 6% on average. Its competing phases and elements may have used any of our builds. Put on one zero, their energies agreed within 0.13 meV per atom in nine of ten, but about one magnetic run in fifty ended in another state."}, "notes": ["A learned potential took the relaxation's first steps, and DFT finished it. No distortion of lower symmetry was looked for, except any that an order of spins or orbitals brings, so the crystal may be unstable against one.", "The values with spin–orbit coupling rest on a further run, with no atom moved and the spins started along c. All the others leave it out.", "The hull is built from a list of measured and predicted phases of these elements, in the same method. Most of those were relaxed by a learned potential and then loosely by DFT, which in a few left the potential's cell as it was.", "In our tests the cohesive energies of 22 transition metals missed by 0.4 eV per atom on average, and a compound carries its elements' errors in proportion.", "A label such as Ag1 counts that element's sites, in the structure's order.", "The formation energy is relative to fcc Ag, hcp Os and F₂ molecules.", "Our list of phases has no other structure of this formula, so none was compared.", "Its gap is called direct or indirect in the zone of the magnetic cell, which is twice as large as the crystal's primitive cell and folds its bands.", "Its two gaps alone don't show whether spin–orbit coupling has inverted the bands.", "Without a U, the gap in r²SCAN+rVV10 of a compound with moments on an open d shell can be several times too narrow.", "With spin–orbit coupling a gap in r²SCAN+rVV10 is usually too narrow, unless the bands are inverted, so it needn't be nearer the real one than the gap without.", "The magnetic orders were compared without spin–orbit coupling, which is strong on Os, and can change which is lowest.", "r²SCAN+rVV10 can choose the wrong magnetic order, or give one to a crystal that really has none."], "caution": "Some of these results are doubtful; see the notes after them.", "values": {"formation_energy_eV_per_atom": -1.56, "energy_above_hull_meV_per_atom": 65, "cohesive_energy_eV_per_atom": 3.66, "band_gap_eV": 0.48, "gap_is_direct": true, "least_direct_gap_eV": 0.48, "density_g_per_cm3": 6.25, "volume_Å3_per_atom": 14.74, "magnetic_order": "antiferromagnetic", "kind_of_order_is_decided_in_this_method": true, "net_moment_μB_per_formula_unit": 0.0, "formation_energy_with_spin_orbit_eV_per_atom": -1.56, "band_gap_with_spin_orbit_eV": 0.25, "dimensions_of_bonding": 3, "is_polar": true, "nearest_neighbours_Å": {"Os–F": 1.88, "Ag–F": 2.18}, "neighbours": {"Ag1": "4 F (2 at 2.18 and 2 at 2.59 Å, the nearest two 161° apart) and 4 Ag (2 at 2.89 and 2 at 3.08 Å) [2 more F at 3.01 Å]", "Ag2": "6 F (2 at 2.21, 2 at 2.68 and 2 at 2.71 Å, the nearest two 177° apart) and 2 Ag at 2.89 Å [2 more F at 2.94 Å]", "Ag3": "8 F (4 at 2.32 to 2.43 and 4 at 2.72 to 2.93 Å) and 2 Ag at 3.08 Å [distorted AgF₈ cube]", "Os": "6 F (2 at 1.88, 2 at 1.89 and 2 at 1.91 Å) [OsF₆ octahedron, angles 85 to 94°]", "F1 and F2": "1 Os at 1.89 to 1.91 Å and 2 Ag at 2.59 to 2.72 Å", "F3": "1 Os at 1.88 Å and 1 Ag at 2.43 Å (Os–F–Ag 112°)", "F4": "3 Ag (1 at 2.18, 1 at 2.21 and 1 at 2.32 Å)"}, "shortest_distances_of_other_pairs_Å": {"Ag–Os": 3.59}, "lowest_mixture_of_other_formulas": [{"formula": "AgOsF6", "space_group": "P-1", "share_of_atoms": 0.667, "formation_energy_eV_per_atom": -1.853, "structure_is_by_analogy": true}, {"formula": "AgF", "space_group": "P6_3/mmc", "share_of_atoms": 0.333, "formation_energy_eV_per_atom": -1.169, "structure_is_from": "our own calculations"}], "energy_above_that_mixture_meV_per_atom": 65}, "structure": {"cell": {"a": 4.349, "b": 7.516, "c": 5.724, "beta": 108.97}, "sites": [["Ag", "1a", 0, 0, 0], ["Ag", "1b", 0, 0.0546, 0.5], ["Ag", "1c", 0.5, 0.2911, 0], ["Os", "1b", 0, 0.5588, 0.5], ["F", "2e", 0.1032, 0.3714, 0.3129], ["F", "2e", 0.1107, 0.7418, 0.3165], ["F", "2e", 0.4146, 0.5547, 0.7416], ["F", "2e", 0.4933, 0.0478, 0.249]], "relaxed_in": "r²SCAN+rVV10", "before_relaxation": {"source": "a calculated one from the Alexandria database", "space_group": "C222", "cell": {"a": 5.89, "b": 10.882, "c": 7.619}, "sites": [["Ag", "2a", 0, 0, 0], ["Ag", "4k", 0.25, 0.25, 0.7798], ["Os", "2d", 0, 0, 0.5], ["F", "4g", 0, 0.197, 0], ["F", "4h", 0, 0.1775, 0.5], ["F", "8l", 0.2275, 0.0063, 0.6809]]}}, "notes_on_the_results": {"notes": ["The crystal's relaxation began in space group C222 with 12 atoms in the primitive cell, and didn't keep that symmetry.", "Through its 4 F, Ag1 shares corners with 6 Ag (Ag–F–Ag 66 to 172°) and 2 Os. Through its 6 F, Ag2 shares edges with 2 Ag and 2 Os, and corners with 6 Ag (Ag–F–Ag 66 to 172°). Through its 8 F, Ag3 shares edges with 4 Ag and 2 Os, and corners with 4 Ag and 2 Os. Through its 6 F, Os shares edges with 4 Ag, and corners with 4 Ag.", "The strongest bonds, judged by their lengths, form layers, but the longer bonds between those add up to enough for the network to count as three-dimensional. They wouldn't if all were about 0.1 Å longer, so calling it three-dimensional says little about how firmly the layers hold.", "The AgF in the mixture lies 30 meV per atom below a measured form, which is in space group Fm-3m (COD 9008598)."]}, "run_times": {"relaxation_and_ground_state": ["The learned potential PET-MAD, first guess at the structure, which DFT may not use (12 atoms): 12 s on 4 vCPUs (Intel Xeon).", "r²SCAN+rVV10 single point, 13 runs (12 atoms): from 19 s (72 k-points, light settings) to 34 s (108 k-points, spin-polarised, light settings) on 4 vCPUs (Intel Xeon), summing to 6.0 min.", "r²SCAN+rVV10 single point, 17 runs (spin-polarised): from 10 s (24 atoms, 24 k-points) to 70 s (24 atoms, 160 k-points) on 16 vCPUs (Intel Xeon), summing to 6.8 min.", "r²SCAN+rVV10 relaxation, 15 runs (spin-polarised): from 23 s (12 atoms, 192 k-points, 2 steps) to 2.9 min (24 atoms, 45 k-points, 21 steps) on 16 vCPUs (Intel Xeon), summing to 15 min.", "r²SCAN+rVV10 single point with band energies, 3 runs (24 atoms, spin-polarised): from 28 s (40 k-points, bands at 14 k-points) to 3.1 min (120 k-points, bands at 121 k-points) on 16 vCPUs (Intel Xeon), summing to 4.4 min.", "r²SCAN+rVV10+SOC single point with band energies, 2 runs (24 atoms, 40 k-points): 60 s (bands at 14 k-points) and 68 s (with a search for the band edges over many further k-points) on 16 vCPUs (Intel Xeon).", "Together these used 7.8 vCPU-hours."]}}